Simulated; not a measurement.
{"formula": "AgRuF5", "space_group": "C2/c", "property": "infrared spectrum", "method": {"name": "r²SCAN, from the harmonic vibrations at Γ and the Born charges, with those charges from Berry phases, and with the electronic permittivity in HSE06", "program": "dft", "known_error": "In our tests of r²SCAN on 200 measured infrared and Raman lines of 41 crystals, half of the frequencies were within 1.6% and nine in ten within 7%, soft ones worst, but no intensity was compared with a measurement; none of those tests was on a magnet."}, "notes": ["In our tests HSE06's electronic permittivity was 5% below the measured one in MnO, and 7 to 25% below PBEsol+U's in four oxides.", "By symmetry, the optical modes are 8Ag + 10Bg, seen in Raman spectra alone; and 10Au + 11Bu, seen in infrared spectra alone.", "Only a few kinds of bond are examined in naming a mode's motion, so it may also stretch others.", "The magnetic order has less symmetry than the atoms, and the modes are averaged over its domains, so any splitting that it causes is left out.", "The lines are at their harmonic, transverse frequencies. Stability away from Γ wasn't calculated. Intensities are areas, averaged over directions and for a mole of the formula as it's written. A relative one has the largest as 100, and is null where symmetry forbids the line. Brackets give the direction of the field that is absorbed. Only the main shares of the kinetic energy are given.", "The remaining notes are on the crystal's structure and ground state.", "r²SCAN can choose the wrong magnetic order, or give one to a crystal that really has none."], "caution": "The crystal's structure or ground state is in some doubt; see the notes after the results.", "structure": {"cell": {"a": 8.91, "b": 10.148, "c": 6.214, "beta": 126.91}, "sites": [["Ag", "4e", 0, 0.1121, 0.25], ["Ru", "4c", 0.25, 0.25, 0], ["F", "4e", 0, 0.6672, 0.25], ["F", "8f", 0.1433, 0.0895, 0.0247], ["F", "8f", 0.256, 0.3084, 0.2925]], "relaxed_in": "r²SCAN", "starting_structure": "a guess, made by putting other elements into another crystal's structure, and relaxing or resizing it with learned potentials"}, "values": {"infrared_active_lines": 21, "strongest_line_cm-1": 598, "its_intensity_km_per_mol": 610, "total_intensity_km_per_mol": 1907, "highest_polar_longitudinal_frequency_cm-1": 676, "lines": [{"frequency_cm-1": 36, "symmetry": "Bg", "relative_intensity": null, "raman_active": true, "kinetic_energy": "Ag 71%, F 29%"}, {"frequency_cm-1": 63, "symmetry": "Bg", "relative_intensity": null, "raman_active": true, "kinetic_energy": "F 90%"}, {"frequency_cm-1": 69, "symmetry": "Ag", "relative_intensity": null, "raman_active": true, "kinetic_energy": "Ag 90%"}, {"frequency_cm-1": 79, "symmetry": "Au (∥ b)", "relative_intensity": 4, "raman_active": false, "kinetic_energy": "Ag 59%, F 23%, Ru 17%"}, {"frequency_cm-1": 81, "symmetry": "Bu (⊥ b)", "relative_intensity": 1, "raman_active": false, "kinetic_energy": "Ag 49%, Ru 29%, F 21%"}, {"frequency_cm-1": 101, "symmetry": "Bg", "relative_intensity": null, "raman_active": true, "kinetic_energy": "F 57%, Ag 43%"}, {"frequency_cm-1": 111, "symmetry": "Bu (⊥ b)", "relative_intensity": 4, "raman_active": false, "kinetic_energy": "Ag 40%, F 37%, Ru 23%"}, {"frequency_cm-1": 111, "symmetry": "Au (∥ b)", "relative_intensity": 0, "raman_active": false, "kinetic_energy": "Ru 57%, F 39%"}, {"frequency_cm-1": 118, "symmetry": "Ag", "relative_intensity": null, "raman_active": true, "kinetic_energy": "F 93%"}, {"frequency_cm-1": 118, "symmetry": "Bg", "relative_intensity": null, "raman_active": true, "kinetic_energy": "F 57%, Ag 43%"}, {"frequency_cm-1": 127, "symmetry": "Bu (⊥ b)", "relative_intensity": 1, "raman_active": false, "kinetic_energy": "Ru 40%, Ag 31%, F 29%"}, {"frequency_cm-1": 143, "symmetry": "Bg", "relative_intensity": null, "raman_active": true, "kinetic_energy": "F 71%, Ag 29%"}, {"frequency_cm-1": 158, "symmetry": "Ag", "relative_intensity": null, "raman_active": true, "kinetic_energy": "F 96%"}, {"frequency_cm-1": 164, "symmetry": "Ag", "relative_intensity": null, "raman_active": true, "kinetic_energy": "F 100%"}, {"frequency_cm-1": 184, "symmetry": "Au (∥ b)", "relative_intensity": 1, "raman_active": false, "kinetic_energy": "F 72%, Ru 28%"}, {"frequency_cm-1": 189, "symmetry": "Bu (⊥ b)", "relative_intensity": 0, "raman_active": false, "kinetic_energy": "F 91%"}, {"frequency_cm-1": 204, "symmetry": "Au (∥ b)", "relative_intensity": 0, "raman_active": false, "kinetic_energy": "F 91%"}, {"frequency_cm-1": 222, "symmetry": "Au (∥ b)", "relative_intensity": 2, "raman_active": false, "kinetic_energy": "F 87%"}, {"frequency_cm-1": 235, "symmetry": "Bu (⊥ b)", "relative_intensity": 3, "raman_active": false, "kinetic_energy": "F 92%"}, {"frequency_cm-1": 236, "symmetry": "Bg", "relative_intensity": null, "raman_active": true, "kinetic_energy": "F 98%"}, {"frequency_cm-1": 243, "symmetry": "Bu (⊥ b)", "relative_intensity": 6, "raman_active": false, "kinetic_energy": "F 88%"}, {"frequency_cm-1": 254, "symmetry": "Ag", "relative_intensity": null, "raman_active": true, "kinetic_energy": "F 100%"}, {"frequency_cm-1": 254, "symmetry": "Bg", "relative_intensity": null, "raman_active": true, "kinetic_energy": "F 98%"}, {"frequency_cm-1": 264, "symmetry": "Bu (⊥ b)", "relative_intensity": 7, "raman_active": false, "kinetic_energy": "F 74%, Ru 25%"}, {"frequency_cm-1": 289, "symmetry": "Bu (⊥ b)", "relative_intensity": 3, "raman_active": false, "kinetic_energy": "F 84%, Ru 16%"}, {"frequency_cm-1": 297, "symmetry": "Au (∥ b)", "relative_intensity": 0, "raman_active": false, "kinetic_energy": "F 81%, Ru 19%"}, {"frequency_cm-1": 313, "symmetry": "Au (∥ b)", "relative_intensity": 1, "raman_active": false, "kinetic_energy": "F 70%, Ru 30%"}, {"frequency_cm-1": 344, "symmetry": "Ag", "relative_intensity": null, "raman_active": true, "kinetic_energy": "F 100%"}, {"frequency_cm-1": 470, "symmetry": "Au (∥ b)", "relative_intensity": 5, "raman_active": false, "kinetic_energy": "F 72%, Ru 28%", "motion": "stretches Ru–F"}, {"frequency_cm-1": 470, "symmetry": "Ag", "relative_intensity": null, "raman_active": true, "kinetic_energy": "F 100%", "motion": "stretches Ru–F"}, {"frequency_cm-1": 490, "symmetry": "Bg", "relative_intensity": null, "raman_active": true, "kinetic_energy": "F 100%", "motion": "stretches Ru–F"}, {"frequency_cm-1": 526, "symmetry": "Bu (⊥ b)", "relative_intensity": 32, "raman_active": false, "kinetic_energy": "F 81%, Ru 19%", "motion": "stretches Ru–F"}, {"frequency_cm-1": 540, "symmetry": "Bu (⊥ b)", "relative_intensity": 63, "raman_active": false, "kinetic_energy": "F 71%, Ru 29%", "motion": "stretches Ru–F"}, {"frequency_cm-1": 541, "symmetry": "Bg", "relative_intensity": null, "raman_active": true, "kinetic_energy": "F 100%", "motion": "stretches Ru–F"}, {"frequency_cm-1": 551, "symmetry": "Au (∥ b)", "relative_intensity": 73, "raman_active": false, "kinetic_energy": "F 64%, Ru 36%", "motion": "stretches Ru–F"}, {"frequency_cm-1": 577, "symmetry": "Bg", "relative_intensity": null, "raman_active": true, "kinetic_energy": "F 100%", "motion": "stretches Ru–F"}, {"frequency_cm-1": 589, "symmetry": "Ag", "relative_intensity": null, "raman_active": true, "kinetic_energy": "F 100%", "motion": "stretches Ru–F"}, {"frequency_cm-1": 594, "symmetry": "Au (∥ b)", "relative_intensity": 4, "raman_active": false, "kinetic_energy": "F 70%, Ru 30%", "motion": "stretches Ru–F"}, {"frequency_cm-1": 598, "symmetry": "Bu (⊥ b)", "relative_intensity": 100, "raman_active": false, "kinetic_energy": "F 70%, Ru 30%", "motion": "stretches Ru–F"}]}, "ground_state": {"method": "r²SCAN", "program": "dft", "energy_above_hull_meV_per_atom": 0, "magnetic_order": "antiferromagnetic"}, "notes_on_the_results": {"notes": ["The Born charges, as means over directions and each element's atoms, are 1.30 for Ag, 4.03 for Ru and −1.07 for F. A line's dipole needn't follow from the mean Born charges, since their principal values run from −2.36 to −0.30 for F.", "The remaining notes are on the crystal's structure and ground state.", "An estimate puts this formula's other structure higher. It rests on a stored DFT result in the DFT code's r²SCAN+rVV10, shifted by a fit to the scale of the DFT code's r²SCAN. Only the shift depends on a structure that a learned potential relaxed.", "Without a U, the gap in r²SCAN of a compound with moments on an open d shell can be several times too narrow.", "The ground state leaves out spin–orbit coupling, which is strong on Ru, and can change or remove the moments, and with them the order and any gap."]}, "run_times": {"this_property": ["r²SCAN finite-difference Γ-point phonons with their ground state (28 atoms, 108 k-points, spin-polarised): 2.2 h on 16 vCPUs (Intel Xeon).", "r²SCAN single point with Berry-phase polarisation, 43 runs (28 atoms, 144 k-points, spin-polarised): 1.9 to 7.6 min each on 16 vCPUs (Intel Xeon), summing to 2.7 h.", "HSE06 single point (28 atoms, 18 k-points, spin-polarised): 1.9 min on 16 vCPUs (Intel Xeon).", "HSE06 DFPT permittivity and Born charges with their ground state (28 atoms, 18 k-points, further k-points of its own for the field's response, spin-polarised): 29 min on 32 vCPUs (Intel Xeon).", "Together these used 94 vCPU-hours."]}}